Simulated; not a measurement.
{"formula": "Sc3SiN2", "space_group": "P6_3/mmc", "property": "plasma frequency and Fermi velocity", "method": {"name": "r²SCAN", "program": "The DFT code and BoltzTraP2 26.3.1", "known_error": "In our tests on 28 metals, its plasma frequencies missed the measured ones by 13% in the median and were mostly too high, most of all in the magnets Fe and FeSn, at 1.7 and 2.6 times the measured."}, "notes": ["BoltzTraP2 interpolated the bands from 616 irreducible k-points. The sums over the Fermi surface are at 300 K, without spin–orbit coupling. The plasma frequency is Drude's, unscreened. All electrons are taken to have one mean free path λ, which isn't calculated. Correlations that make electrons heavier are left out."], "values": {"plasma_frequency_eV": 3.58, "rms_fermi_velocity_1e5_m_per_s": 6.12, "resistivity_times_mean_free_path_1e-16_ohm_m2": 24.5, "lowest_plasma_frequency_eV": 1.56, "highest_plasma_frequency_eV": 4.24, "resistivity_times_mean_free_path_along_best_axis_1e-16_ohm_m2": 17.7, "resistivity_times_mean_free_path_along_worst_axis_1e-16_ohm_m2": 108}, "structure": {"cell": {"a": 3.205, "c": 18.605}, "sites": [["Sc", "2a", 0, 0, 0], ["Sc", "4f", "1/3", "2/3", 0.1347], ["Si", "2b", 0, 0, 0.25], ["N", "4f", "1/3", "2/3", 0.5714]], "relaxed_in": "r²SCAN", "starting_structure": "a calculated one from the Open Quantum Materials Database"}, "ground_state": {"method": "r²SCAN", "program": "dft", "energy_above_hull_meV_per_atom": 98, "magnetic_order": "none"}, "notes_on_the_results": {"notes": ["The plasma frequency is 4.24 eV in the ab plane and 1.56 along c, with a root mean square of 3.58. On their own k-mesh, these sums have 0.18 states per eV and atom at the Fermi level.", "The resistivity times λ is 17.7 × 10⁻¹⁶ Ω m² in the ab plane and 108 along c, with a harmonic mean of 24.5."]}, "run_times": {"this_property": ["r²SCAN single point with band energies (12 atoms, 432 k-points, bands at 54 k-points): 15 s on 4 vCPUs (AMD EPYC).", "r²SCAN single point with band energies, 6 runs (12 atoms, 432 k-points): from 11 s (bands at 132 k-points) to 16 s (bands at 616 k-points) on 16 vCPUs (AMD EPYC), summing to 81 s.", "BoltzTraP2, band interpolation and Boltzmann transport, 4 runs (12 atoms): from 5 s (5 bands, 54 irreducible k-points) to 7 s (6 bands, 616 irreducible k-points) on 4 vCPUs (Intel Xeon), summing to 24 s.", "Together these used 24 vCPU-minutes."]}}